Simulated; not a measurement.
{"formula": "GdRuO4", "space_group": "C2/c", "property": "phonon spectrum", "method": {"name": "harmonic phonons by finite displacements in r²SCAN", "program": "The DFT code for the forces and phonopy 4.13 for the interpolation, with our own scripts for the force constants and sums", "known_error": "In our tests of r²SCAN on magnetic insulators, mostly with a U, the highest optical frequency at Γ, without any longitudinal shift, was typically 1% from the measured one and at worst 35% (17 crystals), and the entropy, which lacks the spins' part, up to 22% too low (4)."}, "notes": ["The force constants are from frozen waves at 8 distinct wavevectors, on a superlattice that is at least 10 Å across.", "Its magnetic state has less symmetry than its space group, as has any distortion that comes with it, which can split modes, and where it makes two kinds of one named point, the softer is listed.", "The LO–TO splitting is from Born charges and ε∞ found by perturbation theory with PBEsol+U, on the crystal as relaxed in PBEsol+U, with a U of 3.5 eV on Ru, so the longitudinal modes and the highest frequency are less sure than the rest.", "The sums over the modes are given whether or not the crystal survives to each temperature, and leave out anharmonicity, thermal expansion and the spins' part.", "An instability between the calculated wavevectors could be missed, as could a weak one to a uniform strain.", "The Debye temperature is that of a Debye spectrum with the same mean frequency, and can lie far from the usual one, which rests on the sound waves.", "The dispersion's lines are in the reciprocal axes of the conventional cell, and run from Γ up to the wave that doubles the primitive cell. A point with * is interpolated, which is least sure for the lowest branches, and can make a real mode imaginary. At ζ = 0 the longitudinal modes have their shift for that direction. The moments make some equivalent directions unlike. Each line is only one of those, and its indices don't say which.", "Wavevectors q are in the reciprocal axes of the conventional cell. After ≡ comes the shortest equivalent one.", "The remaining notes are on the crystal's structure and ground state.", "r²SCAN can choose the wrong magnetic order, or give one to a crystal that really has none."], "caution": "The crystal's structure or ground state is in some doubt; see the notes after the results.", "structure": {"cell": {"a": 6.791, "b": 10.847, "c": 5.009, "beta": 127.02}, "sites": [["Gd", "4e", 0, 0.1361, 0.25], ["Ru", "4e", 0, 0.5835, 0.25], ["O", "8f", 0.146, 0.2976, 0.6566], ["O", "8f", 0.2325, 0.4611, 0.2269]], "relaxed_in": "r²SCAN", "starting_structure": "a calculated one from the Open Quantum Materials Database"}, "values": {"has_imaginary_modes": false, "highest_frequency_cm-1": 761, "optical_frequencies_at_gamma_cm-1": [98, 130, 133, 149, 160, 168, 190, 209, 237, 247, 252, 265, 314, 317, 324, 338, 340, 349, 376, 385, 408, 425, 435, 477, 490, 520, 574, 583, 609, 620, 659, 693, 754], "frequencies_at_zone_boundary_cm-1": {"q = (1, 0, 0) ≡ (0, 1, 0)": [72, 78, 86, 102, 122, 140, 141, 147, 168, 170, 209, 226, 249, 253, 257, 291, 311, 319, 329, 343, 369, 378, 414, 425, 441, 457, 491, 498, 501, 573, 616, 626, 635, 656, 748, 759], "q = (1, 0, 1/2)": [86, 87, 93, 95, 127, 130, 139, 140, 188, 196, 218, 232, 254, 258, 273, 275, 317, 322, 338, 339, 371, 379, 432, 436, 452, 455, 474, 474, 534, 535, 596, 606, 666, 670, 725, 734], "q = (1/2, 1/2, 0)": [86, 89, 102, 112, 120, 137, 165, 167, 168, 178, 206, 228, 245, 252, 265, 300, 316, 319, 322, 346, 368, 386, 395, 432, 449, 456, 459, 474, 554, 560, 585, 609, 669, 680, 734, 746], "q = (0, 0, 1/2)": [88, 88, 106, 113, 119, 123, 140, 142, 176, 186, 205, 215, 264, 266, 292, 297, 317, 323, 353, 354, 371, 383, 400, 403, 438, 439, 480, 486, 530, 534, 607, 607, 672, 673, 717, 719], "q = (1/2, 1/2, 1/2)": [88, 104, 106, 115, 122, 132, 143, 154, 178, 178, 199, 219, 250, 258, 282, 290, 319, 320, 351, 357, 369, 376, 407, 436, 449, 457, 464, 478, 543, 564, 588, 602, 627, 706, 714, 752]}, "dispersion_cm-1": {"(ζ, 0, 0)": {"ζ = 0": [0, 0, 0, 98, 130, 133, 149, 160, 190, 198, 209, 243, 247, 252, 265, 314, 317, 324, 338, 340, 372, 376, 385, 410, 425, 435, 477, 519, 546, 574, 583, 610, 659, 684, 693, 754], "ζ = 1/2*": [78, 89, 106, 109, 127, 142, 155, 162, 173, 185, 201, 226, 241, 259, 262, 300, 312, 320, 323, 353, 362, 388, 401, 435, 439, 455, 460, 473, 551, 574, 576, 614, 671, 683, 721, 749], "ζ = 1": [72, 78, 86, 102, 122, 140, 141, 147, 168, 170, 209, 226, 249, 253, 257, 291, 311, 319, 329, 343, 369, 378, 414, 425, 441, 457, 491, 498, 501, 573, 616, 626, 635, 656, 748, 759]}, "(0, ζ, 0)": {"ζ = 0": [0, 0, 0, 98, 130, 133, 160, 168, 169, 190, 209, 237, 247, 252, 266, 314, 317, 324, 338, 345, 349, 376, 385, 408, 435, 477, 486, 491, 525, 574, 583, 620, 638, 659, 745, 754], "ζ = 1/2*": [42, 51, 80, 94, 121, 127, 156, 164, 166, 185, 209, 226, 250, 256, 261, 302, 313, 321, 327, 344, 364, 377, 397, 417, 438, 468, 490, 492, 514, 573, 596, 627, 636, 658, 745, 758], "ζ = 1": [72, 78, 86, 102, 122, 140, 141, 147, 168, 170, 209, 226, 249, 253, 257, 291, 311, 319, 329, 343, 369, 378, 414, 425, 441, 457, 491, 498, 501, 573, 616, 626, 635, 656, 748, 759]}, "(0, 0, ζ)": {"ζ = 0": [0, 0, 0, 98, 130, 133, 149, 162, 189, 190, 209, 239, 247, 252, 265, 314, 324, 338, 339, 349, 356, 376, 385, 408, 425, 435, 477, 519, 574, 583, 591, 609, 659, 660, 693, 754], "ζ = 1/4*": [60, 66, 101, 113, 127, 135, 144, 155, 174, 178, 198, 231, 246, 263, 278, 311, 316, 328, 353, 357, 363, 376, 380, 412, 423, 441, 478, 490, 559, 567, 600, 609, 656, 669, 705, 742], "ζ = 1/2": [88, 88, 106, 113, 119, 123, 140, 142, 176, 186, 205, 215, 264, 266, 292, 297, 317, 323, 353, 354, 371, 383, 400, 403, 438, 439, 480, 486, 530, 534, 607, 607, 672, 673, 717, 719]}}, "density_of_states": {"bin_width_cm-1": 40, "percent_of_modes": [0, 2, 9, 10, 6, 5, 8, 7, 7, 7, 5, 8, 3, 3, 4, 4, 3, 2, 5, 0]}, "mean_frequency_cm-1": 351, "mean_frequency_by_element_cm-1": {"Gd": 131, "Ru": 256, "O": 430}, "debye_temperature_of_the_mean_frequency_K": 674, "widest_gap_cm-1": 0, "zero_point_energy_meV_per_atom": 65.3, "vibrational_free_energy_meV_per_atom": {"50 K": 65, "100 K": 64, "200 K": 55, "298 K": 38, "600 K": -49, "1000 K": -220}, "vibrational_entropy_J_per_K_mol_atoms": {"50 K": 1.2, "100 K": 4.8, "200 K": 12.7, "298 K": 19.7, "600 K": 34.7, "1000 K": 46.9}, "isochoric_heat_capacity_J_per_K_mol_atoms": {"50 K": 2.9, "100 K": 7.9, "200 K": 15.3, "298 K": 19.2, "600 K": 23.2, "1000 K": 24.3}, "isochoric_specific_heat_at_298_K_J_per_g_K": 0.358, "mean_on_site_force_constant_N_per_m": {"Gd": 199, "Ru": 539, "O": 201}, "rms_displacement_along_one_axis_at_298_K_Å": {"Gd": 0.065, "Ru": 0.056, "O": 0.078}, "rms_displacement_along_one_axis_at_0_K_Å": {"Gd": 0.031, "Ru": 0.03, "O": 0.055}, "rms_displacement_by_axis_at_298_K_Å": {"Gd": {"a": 0.065, "b": 0.066, "c": 0.069}, "Ru": {"a": 0.055, "b": 0.058, "c": 0.051}, "O": {"a": 0.077, "b": 0.077, "c": 0.078}}}, "ground_state": {"method": "r²SCAN", "program": "dft", "energy_above_hull_meV_per_atom": 51, "magnetic_order": "antiferromagnetic"}, "notes_on_the_results": {"notes": ["The optical frequencies at Γ are without the shift of the longitudinal modes, which takes none above the highest.", "The zone's boundary is listed only where a wave doubles the cell. The softest mode there has 74% of its kinetic energy on Gd, 13% on Ru and 13% on O, and moves the atoms mostly along a. Gd moves furthest.", "The spectrum has no gap wider than 6 cm⁻¹.", "The forces are those of its calculated antiferromagnetic order at 0 K.", "The remaining notes are on the crystal's structure and ground state.", "The crystal lies 51 meV per atom above another structure of this formula, one built by analogy with a form of SmRuO₄, in space group P2_1/c.", "In its magnetic order, a distortion shifts atoms by up to 0.01 Å, which is averaged out in the structure that is given.", "Without a U, the gap in r²SCAN of a compound with moments on an open d shell can be several times too narrow.", "The ground state leaves out spin–orbit coupling, which is strong on Ru, and can change or remove the moments, and with them the order and any gap."]}, "run_times": {"this_property": ["r²SCAN single point, 163 runs (spin-polarised): from 40 s (24 atoms, 192 k-points) to 2.2 min (48 atoms, 96 k-points) on 16 vCPUs (AMD EPYC), summing to 4.3 h.", "PBEsol+U single point, 3 runs (24 atoms, spin-polarised): from 9 s (40 k-points) to 27 s (144 k-points) on 16 vCPUs (AMD EPYC), summing to 60 s.", "PBEsol+U relaxation (24 atoms, 80 k-points, spin-polarised, 7 steps): 39 s on 16 vCPUs (AMD EPYC).", "PBEsol+U single point with band energies, 3 runs (24 atoms, 144 k-points, spin-polarised): from 23 s (bands at 15 k-points) to 57 s (bands at 236 k-points) on 16 vCPUs (AMD EPYC), summing to 1.8 min.", "PBEsol+U DFPT permittivity and Born charges with their ground state (24 atoms, 90 k-points, further k-points of its own for the field's response, spin-polarised): 2.0 min on 16 vCPUs (AMD EPYC).", "phonopy, phonon spectrum and thermal properties from given force constants (12 atoms): 6 s on 4 vCPUs (AMD EPYC).", "phonopy, phonon density of states from given force constants (12 atoms): 4 s on 4 vCPUs (AMD EPYC).", "phonopy, phonon dispersion from given force constants (12 atoms): 2 s on 4 vCPUs (AMD EPYC).", "Together these used 70 vCPU-hours."]}}